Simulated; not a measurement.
{"formula": "Si2TeSe3", "space_group": "Cm", "property": "shifts of the vibrations at Γ with pressure", "method": {"name": "harmonic modes at Γ, from force constants by displacements in r²SCAN+rVV10, in cells with 2% less and more volume, with the shape and atoms relaxed", "program": "The DFT code, with our own scripts for the modes and their slopes", "known_error": "In our tests on 14 insulators without moments, half of 62 measured slopes, all under 10 cm⁻¹ per GPa, were met within 0.4, and nine in ten within 1.1."}, "notes": ["A Grüneisen parameter is −d ln ν/d ln V, and a slope is that times the frequency over the bulk modulus, both at zero pressure and 0 K.", "Under 50 cm⁻¹ neither a Grüneisen parameter nor a slope counts as a value, since a small error in the forces can change them much.", "In our tests, two codes' Grüneisen parameters differed by up to 0.15 for lines above 170 cm⁻¹, and mostly by up to 0.4 for those from 90 to 150, and none under 90 was compared. For a line near 90 cm⁻¹ that pressure softens fast, they were −5.9 and −4.4.", "Polar modes are taken at their transverse frequencies.", "The cell's angles change too, so the axes' changes needn't add up to the volume's.", "The values leave out spin–orbit coupling.", "The remaining notes are on the crystal's structure and ground state.", "The gap in r²SCAN+rVV10 is typically 20 to 30% too narrow, by our tests."], "caution": "Some of these results are doubtful; see the notes after them.", "values": {"highest_mode_slope_cm-1_per_GPa": 0.8, "highest_mode_gruneisen_parameter": 0.02, "least_gruneisen_parameter_of_modes_from_50_cm-1": -0.11, "modes": [{"frequency_cm-1": 48, "symmetry": "A′", "allowed_in": "Raman and infrared", "gruneisen_parameter": null, "slope_cm-1_per_GPa": null, "kinetic_energy_and_motion": "Se 69%, Te 31%"}, {"frequency_cm-1": 76, "symmetry": "A′", "allowed_in": "Raman and infrared", "gruneisen_parameter": 1.4, "slope_cm-1_per_GPa": 10.1, "kinetic_energy_and_motion": "Se 73%, Te 27%"}, {"frequency_cm-1": 97, "symmetry": "A′", "allowed_in": "Raman and infrared", "gruneisen_parameter": 0.6, "slope_cm-1_per_GPa": 4.9, "kinetic_energy_and_motion": "Se 79%"}, {"frequency_cm-1": 100, "symmetry": "A″", "allowed_in": "Raman and infrared", "gruneisen_parameter": 0.0, "slope_cm-1_per_GPa": -0.4, "kinetic_energy_and_motion": "Te 48%, Se 38%"}, {"frequency_cm-1": 109, "symmetry": "A′", "allowed_in": "Raman and infrared", "gruneisen_parameter": 0.8, "slope_cm-1_per_GPa": 7.9, "kinetic_energy_and_motion": "Se 74%, Te 21%"}, {"frequency_cm-1": 111, "symmetry": "A″", "allowed_in": "Raman and infrared", "gruneisen_parameter": -0.1, "slope_cm-1_per_GPa": -0.8, "kinetic_energy_and_motion": "Se 78%, Si 20%"}, {"frequency_cm-1": 176, "symmetry": "A′", "allowed_in": "Raman and infrared", "gruneisen_parameter": -0.11, "slope_cm-1_per_GPa": -1.8, "kinetic_energy_and_motion": "Se 61%, Te 30%"}, {"frequency_cm-1": 189, "symmetry": "A″", "allowed_in": "Raman and infrared", "gruneisen_parameter": 0.03, "slope_cm-1_per_GPa": 0.6, "kinetic_energy_and_motion": "Se 83%"}, {"frequency_cm-1": 225, "symmetry": "A′", "allowed_in": "Raman and infrared", "gruneisen_parameter": 0.01, "slope_cm-1_per_GPa": 0.1, "kinetic_energy_and_motion": "Se 88%"}, {"frequency_cm-1": 325, "symmetry": "A″", "allowed_in": "Raman and infrared", "gruneisen_parameter": 0.09, "slope_cm-1_per_GPa": 2.6, "kinetic_energy_and_motion": "Si 84%"}, {"frequency_cm-1": 344, "symmetry": "A″", "allowed_in": "Raman and infrared", "gruneisen_parameter": 0.15, "slope_cm-1_per_GPa": 4.7, "kinetic_energy_and_motion": "Si 81%, Se 18%; stretches Si–Se"}, {"frequency_cm-1": 365, "symmetry": "A″", "allowed_in": "Raman and infrared", "gruneisen_parameter": 0.03, "slope_cm-1_per_GPa": 1.2, "kinetic_energy_and_motion": "Si 85%; stretches Si–Se"}, {"frequency_cm-1": 419, "symmetry": "A′", "allowed_in": "Raman and infrared", "gruneisen_parameter": -0.02, "slope_cm-1_per_GPa": -0.9, "kinetic_energy_and_motion": "Si 81%; stretches Si–Se"}, {"frequency_cm-1": 448, "symmetry": "A′", "allowed_in": "Raman and infrared", "gruneisen_parameter": 0.05, "slope_cm-1_per_GPa": 2.0, "kinetic_energy_and_motion": "Si 79%, Se 21%; stretches Si–Se"}, {"frequency_cm-1": 481, "symmetry": "A′", "allowed_in": "Raman and infrared", "gruneisen_parameter": 0.02, "slope_cm-1_per_GPa": 0.8, "kinetic_energy_and_motion": "Si 90%; stretches Si–Se"}], "bulk_modulus_GPa": 11, "percent_change_of_axes_for_1_percent_of_volume": {"a": 0.42, "b": 0.1, "c": 0.5}}, "structure": {"cell": {"a": 11.356, "b": 5.985, "c": 6.254, "beta": 122.02}, "sites": [["Si", "4b", 0, 0.2455, 0], ["Te", "2a", 0.3642, 0, 0.6309], ["Se", "2a", 0.1269, 0, 0.9208], ["Se", "2a", 0.6197, 0, 0.3191], ["Se", "2a", 0.88, 0, 0.0957]], "relaxed_in": "r²SCAN+rVV10", "starting_structure": "a calculated one from the Open Quantum Materials Database"}, "ground_state": {"method": "r²SCAN+rVV10", "program": "dft", "energy_above_hull_meV_per_atom": 31, "magnetic_order": "none"}, "notes_on_the_results": {"notes": ["In its harmonic spectrum, by frozen waves, a mode at Γ or on the zone's boundary is too soft, beside the calculation's noise, to be sure of its frequency or that it's real."]}, "run_times": {"this_property": ["r²SCAN+rVV10 relaxation in a fixed cell, 9 runs (6 atoms, 240 k-points): from 6 s (1 step) to 27 s (5 steps) on 16 vCPUs (AMD EPYC), summing to 2.4 min.", "r²SCAN+rVV10 finite-difference Γ-point phonons with their ground state, 3 runs (6 atoms, 96 k-points): 76 to 93 s each on 16 vCPUs (Intel Xeon), summing to 4.2 min.", "Together these used 1.8 vCPU-hours."]}}